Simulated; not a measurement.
{"material": "amorphous Sc₀.₇Sr₀.₃O₁.₃₅ on GaN", "family": "amorphous insulators on GaN and silicon carbide", "design": {"channel": "GaN", "host": "Sc", "guest": "Sr", "share": 0.3, "nitrogen": 0}, "what": "one cell of amorphous Sc₀.₇Sr₀.₃O₁.₃₅", "formula": "Sc30Sr13O58", "method": "Quenched from the melt with the learned potential PET-MAD, which also gave the vibrations, and relaxed with its cell in r²SCAN (our DFT code). The gap with vibrations is from one snapshot, so its difference from the gap at rest is noisy. A gap is at Γ. It passes over one filled level for every 20 anions, and up to as many empty ones that are spread over fewer than ten atoms. Our DFT code is version 0.2.0, and VASP is version 6.6.1, in our patched build r10. PET-MAD gives forces in two ways, as the gradient of its energy and by a quicker direct prediction, which needn't agree with it. This cell was quenched with the gradient, and the glasses in the method's own check against measurements with the direct forces. The optical permittivity is from r²SCAN in VASP.", "check_against_measurements": {"summary": "Barriers for holes were compared with 18 photoemission values from three groups, mostly of simple oxides on GaN. A change of insulator within one group's values was 0.63 eV off, against 1.03 eV for predicting no change, but among the metal oxides alone it was hardly better than predicting no change. Barriers for electrons failed the same check (1.6 eV off, no better than no change), and oxynitrides, the interface's own dipole and the other properties are unchecked.", "properties": {"barrier for holes": {"bar": "missed, with an error in a change of 0.63 eV, where 0.5 was allowed and predicting no change gives 1.03", "least_change_taken_as_resolved": "0.65 eV"}}, "failed": {"barrier for electrons": "an error in a change of 1.63 eV, against a bar of 0.50 and 1.60 for predicting no change"}}, "known_limit": "Against 12 measured cases on GaN and SiC, ten of this method's conduction edges were within about 0.8 eV, as often high as low. MgO's was about 3 eV too low, and that of an oxide of Al and Ti 1.5 eV too high. So a change in the barrier for electrons between insulators was no better than predicting none.", "caveats": ["By our own rule, a cell is partly crystallised if its cations' strongest Bragg peak is over half a perfect crystal's. Glassy ones have 0.15 to 0.4 of it, and some lie between.", "The hybrid's gaps of these glasses can miss those of real films by about 2 eV either way. Silica's is 9.9 eV against a measured 8.9 (Afanas'ev and Stesmans, 2000), and MgO's barriers on GaN are 2.3 eV for holes and 0.1 for electrons, against a measured 1.2 and 2.8 (Supardan and colleagues, 2019)."], "quench_ps": 14.1, "partly_crystallised": false, "density_g_cm3": 3.982, "optical_permittivity_zz": 3.846, "gap_ev": {"r2scan": 4.463, "hse06": 5.483, "dielectric_dependent_pbe0": 6.316, "dielectric_dependent_pbe0_with_vibrations": 6.003}, "cations": {"Sc": {"anions_around": 5.567, "median_bond_angstrom": 2.098}, "Sr": {"anions_around": 6.538, "median_bond_angstrom": 2.543}}, "largest_force_left_ev_angstrom": 0.054, "structure_from_learned_potential": {"lattice_angstrom": [[11.284, 0.0, 0.0], [0.0, 11.284, 0.0], [0.0, 0.0, 11.284]], "sites_fractional": [["O", 0.2218, 0.0784, 0.5101], ["O", 0.0576, 0.6326, 0.3809], ["Sr", 0.8049, 0.1931, 0.679], ["O", 0.0823, 0.9721, 0.1815], ["Sc", 0.4705, 0.8399, 0.297], ["Sc", 0.7354, 0.8648, 0.273], ["O", 0.917, 0.1941, 0.2782], ["Sc", 0.8997, 0.6199, 0.8278], ["O", 0.0348, 0.7355, 0.8611], ["O", 0.7122, 0.2995, 0.8417], ["Sc", 0.1997, 0.8518, 0.0876], ["O", 0.3467, 0.8576, 0.1722], ["Sr", 0.9446, 0.8079, 0.0572], ["Sr", 0.7316, 0.3009, 0.2396], ["O", 0.69, 0.1853, 0.4194], ["Sc", 0.0795, 0.364, 0.7185], ["Sc", 0.0714, 0.0641, 0.6184], ["Sc", 0.9428, 0.0813, 0.1446], ["O", 0.0008, 0.4664, 0.8382], ["Sc", 0.3208, 0.0522, 0.8912], ["O", 0.898, 0.6404, 0.6508], ["Sr", 0.4937, 0.4514, 0.0912], ["Sr", 0.2734, 0.6183, 0.313], ["Sc", 0.1166, 0.8652, 0.7791], ["O", 0.6967, 0.4893, 0.1377], ["O", 0.8003, 0.7056, 0.2172], ["O", 0.4798, 0.8312, 0.8377], ["O", 0.2266, 0.0274, 0.7302], ["O", 0.5007, 0.6003, 0.7281], ["O", 0.7766, 0.7765, 0.9299], ["Sr", 0.1352, 0.576, 0.9869], ["O", 0.6187, 0.8678, 0.4093], ["O", 0.2695, 0.5199, 0.7998], ["Sc", 0.5684, 0.9722, 0.73], ["O", 0.019, 0.2042, 0.7546], ["O", 0.4962, 0.0328, 0.2908], ["O", 0.5826, 0.4171, 0.3491], ["O", 0.9535, 0.1448, 0.5188], ["O", 0.7285, 0.3901, 0.6042], ["O", 0.4458, 0.9714, 0.5921], ["Sr", 0.1115, 0.635, 0.5892], ["Sc", 0.4641, 0.8217, 0.0243], ["Sc", 0.6232, 0.4308, 0.7596], ["Sc", 0.6229, 0.7066, 0.8284], ["O", 0.4496, 0.1282, 0.7853], ["O", 0.6019, 0.2179, 0.0818], ["O", 0.2988, 0.7372, 0.9754], ["Sc", 0.1537, 0.3077, 0.1063], ["O", 0.6891, 0.8352, 0.727], ["Sc", 0.3576, 0.6874, 0.8165], ["Sc", 0.5858, 0.3199, 0.4918], ["O", 0.2801, 0.4182, 0.0363], ["O", 0.2591, 0.3111, 0.6901], ["O", 0.5533, 0.6623, 0.9949], ["O", 0.4526, 0.0141, 0.0098], ["O", 0.0914, 0.8792, 0.58], ["O", 0.5044, 0.6597, 0.3027], ["O", 0.2291, 0.1974, 0.9395], ["Sc", 0.9603, 0.5769, 0.242], ["Sc", 0.6701, 0.5687, 0.3184], ["O", 0.7273, 0.5543, 0.8492], ["O", 0.2604, 0.7723, 0.7003], ["O", 0.8504, 0.4767, 0.351], ["Sc", 0.36, 0.4673, 0.6491], ["O", 0.1098, 0.7169, 0.1601], ["O", 0.6803, 0.0525, 0.8524], ["Sr", 0.2921, 0.0849, 0.307], ["O", 0.3186, 0.8234, 0.4164], ["Sc", 0.8412, 0.0917, 0.3979], ["Sr", 0.0737, 0.8477, 0.3598], ["O", 0.2066, 0.2604, 0.2566], ["Sr", 0.8062, 0.8171, 0.5579], ["O", 0.6831, 0.0333, 0.6002], ["O", 0.4891, 0.3641, 0.8912], ["Sr", 0.0449, 0.3252, 0.3849], ["Sc", 0.5664, 0.0464, 0.4653], ["O", 0.9042, 0.5927, 0.028], ["O", 0.314, 0.5605, 0.515], ["Sc", 0.3516, 0.1578, 0.6269], ["O", 0.5001, 0.3683, 0.6398], ["Sc", 0.7308, 0.6381, 0.0543], ["O", 0.4551, 0.1901, 0.4882], ["O", 0.8737, 0.9158, 0.3794], ["O", 0.7629, 0.0281, 0.199], ["O", 0.7077, 0.628, 0.4818], ["O", 0.5919, 0.8593, 0.1521], ["Sc", 0.8096, 0.9349, 0.8492], ["Sc", 0.5822, 0.2, 0.9065], ["Sc", 0.0505, 0.1027, 0.9002], ["Sc", 0.5814, 0.0472, 0.1386], ["O", 0.0047, 0.2144, 0.0366], ["Sc", 0.3165, 0.3487, 0.8778], ["Sr", 0.8626, 0.3808, 0.9802], ["O", 0.164, 0.9536, 0.9374], ["O", 0.9655, 0.9762, 0.7565], ["O", 0.0518, 0.4435, 0.1702], ["Sr", 0.5053, 0.6958, 0.527], ["Sc", 0.8395, 0.5108, 0.5351], ["O", 0.0132, 0.4283, 0.5743], ["Sc", 0.2796, 0.9055, 0.5705], ["O", 0.9105, 0.0068, 0.9811]]}, "structure_after_r2scan": {"lattice_angstrom": [[11.042, -0.175, -0.038], [-0.175, 11.234, -0.181], [-0.038, -0.181, 11.487]], "sites_fractional": [["O", 0.2278, 0.0776, 0.5181], ["O", 0.0661, 0.6291, 0.3713], ["Sr", 0.8116, 0.2055, 0.6665], ["O", 0.088, 0.9791, 0.18], ["Sc", 0.4658, 0.8368, 0.2997], ["Sc", 0.7367, 0.8642, 0.2748], ["O", 0.9321, 0.201, 0.2784], ["Sc", 0.8971, 0.6172, 0.8221], ["O", 0.0271, 0.7407, 0.8635], ["O", 0.7152, 0.2958, 0.8369], ["Sc", 0.2033, 0.8574, 0.0877], ["O", 0.3451, 0.8105, 0.1746], ["Sr", 0.9393, 0.8134, 0.0532], ["Sr", 0.7364, 0.2985, 0.2432], ["O", 0.6997, 0.185, 0.4283], ["Sc", 0.0828, 0.3728, 0.717], ["Sc", 0.0742, 0.0674, 0.6225], ["Sc", 0.9479, 0.0856, 0.1426], ["O", 0.9932, 0.467, 0.8352], ["Sc", 0.3179, 0.0488, 0.8963], ["O", 0.9025, 0.6442, 0.649], ["Sr", 0.4889, 0.4261, 0.1029], ["Sr", 0.2803, 0.6075, 0.3059], ["Sc", 0.1119, 0.866, 0.7781], ["O", 0.6958, 0.4836, 0.1372], ["O", 0.7976, 0.7038, 0.2156], ["O", 0.4788, 0.8253, 0.8389], ["O", 0.2276, 0.0244, 0.7338], ["O", 0.4928, 0.5916, 0.7233], ["O", 0.7643, 0.7788, 0.9328], ["Sr", 0.1292, 0.5808, 0.9841], ["O", 0.6218, 0.8725, 0.4105], ["O", 0.2537, 0.5143, 0.7877], ["Sc", 0.5662, 0.9675, 0.7345], ["O", 0.0224, 0.2085, 0.7562], ["O", 0.491, 0.0274, 0.2922], ["O", 0.5836, 0.4105, 0.3496], ["O", 0.961, 0.1436, 0.5185], ["O", 0.7236, 0.3975, 0.6047], ["O", 0.4481, 0.9712, 0.5952], ["Sr", 0.1166, 0.6369, 0.5766], ["Sc", 0.4595, 0.8076, 0.0266], ["Sc", 0.6189, 0.424, 0.7621], ["Sc", 0.6198, 0.7046, 0.8281], ["O", 0.4531, 0.1218, 0.7936], ["O", 0.5965, 0.2131, 0.0847], ["O", 0.2859, 0.743, 0.9625], ["Sc", 0.1584, 0.3174, 0.1057], ["O", 0.688, 0.8294, 0.7229], ["Sc", 0.3487, 0.686, 0.81], ["Sc", 0.5875, 0.3188, 0.4916], ["O", 0.277, 0.4286, 0.0274], ["O", 0.2588, 0.3032, 0.6919], ["O", 0.5453, 0.6529, 0.9911], ["O", 0.4294, 0.9965, 0.0259], ["O", 0.0849, 0.8794, 0.5772], ["O", 0.5101, 0.6573, 0.3091], ["O", 0.2319, 0.1997, 0.9414], ["Sc", 0.9589, 0.5852, 0.2323], ["Sc", 0.6718, 0.5683, 0.3175], ["O", 0.7218, 0.5536, 0.8463], ["O", 0.2559, 0.7724, 0.6965], ["O", 0.8524, 0.4794, 0.3481], ["Sc", 0.3605, 0.4634, 0.6454], ["O", 0.0997, 0.7247, 0.1548], ["O", 0.6715, 0.0421, 0.8686], ["Sr", 0.3074, 0.1275, 0.3307], ["O", 0.32, 0.816, 0.4219], ["Sc", 0.8529, 0.094, 0.3907], ["Sr", 0.0848, 0.8505, 0.3529], ["O", 0.2303, 0.3008, 0.2565], ["Sr", 0.8233, 0.8282, 0.5631], ["O", 0.683, 0.0367, 0.6128], ["O", 0.4902, 0.3604, 0.8944], ["Sr", 0.0504, 0.354, 0.3776], ["Sc", 0.5729, 0.042, 0.4727], ["O", 0.8982, 0.5962, 0.0235], ["O", 0.316, 0.5485, 0.5103], ["Sc", 0.3628, 0.1604, 0.6355], ["O", 0.4929, 0.3491, 0.6431], ["Sc", 0.7222, 0.6338, 0.0527], ["O", 0.4567, 0.1837, 0.4855], ["O", 0.8809, 0.9166, 0.3768], ["O", 0.7653, 0.0319, 0.2054], ["O", 0.7131, 0.6338, 0.4784], ["O", 0.5911, 0.8564, 0.1538], ["Sc", 0.8059, 0.9332, 0.8506], ["Sc", 0.5867, 0.1974, 0.9087], ["Sc", 0.0494, 0.1073, 0.8989], ["Sc", 0.5755, 0.0403, 0.1414], ["O", 0.0068, 0.2189, 0.0375], ["Sc", 0.3143, 0.3493, 0.8737], ["Sr", 0.8636, 0.3822, 0.9818], ["O", 0.1574, 0.9563, 0.9381], ["O", 0.9628, 0.9765, 0.7557], ["O", 0.0467, 0.4484, 0.1595], ["Sr", 0.5107, 0.6997, 0.5286], ["Sc", 0.838, 0.5164, 0.5321], ["O", 0.0121, 0.4301, 0.574], ["Sc", 0.2775, 0.9058, 0.5717], ["O", 0.9084, 0.0104, 0.9813]]}, "run_times": ["r²SCAN and HSE06 on the channel's crystal in our DFT code (4 atoms): 11 s on 16 vCPUs (Intel Xeon).", "melt and quench of the insulator on the channel with PET-MAD, 10 runs (285 atoms): 1,134 to 2,320 s each on 16 vCPUs (AMD EPYC).", "r²SCAN relaxation of the stack in our DFT code, 10 runs (375 atoms): 450 to 1,058 s each on 16 vCPUs (Intel Xeon).", "melt, quench and vibrations of the glass with PET-MAD, on its energy's gradient, 6 runs (101 atoms): 3,189 to 3,337 s each on 4 vCPUs (AMD EPYC).", "r²SCAN relaxation of the glass in our DFT code, 6 runs (101 atoms): 95 to 565 s each on 16 vCPUs (AMD EPYC, Intel Xeon).", "levels of the glass in our DFT code, once with HSE06 and twice with dielectric-dependent PBE0, 6 runs (101 atoms): 229 to 600 s each on 16 vCPUs (AMD EPYC, Intel Xeon)."]}